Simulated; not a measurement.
{"formula": "ScAgAl", "space_group": "P-6m2", "property": "magnetic ground state among collinear orders", "method": {"name": "r²SCAN", "program": "dft", "known_error": "On metals with no moment on V to Ni or in an f shell in our tests, it told rightly whether a magnet has a net moment or is an antiferromagnet in 4 of 7, gave moments to 7 of 18 that have no magnetic order, and made weak magnets' moments several times too large. Its competing phases and elements may have used one too. Put on one zero, their energies agreed within 0.13 meV per atom in nine of ten, but about one magnetic run in fifty ended in another state."}, "notes": ["The moments are spins alone, and a site's is that within a sphere whose radius is about 0.4 of its atom's shortest bond.", "The polarisation is averaged over about 0.1 eV."], "caution": "Some of these results are doubtful; see the notes after them.", "values": {"magnetic_order": "ferromagnetic", "kind_of_order_is_decided_in_this_method": true, "net_moment_μB_per_formula_unit": 0.26, "magnetisation_T": 0.053, "site_moments_μB": {"Sc": 0.15}, "spin_polarisation_at_fermi_level_percent": 37, "list_of_orders": [{"order": "parallel spins", "energy_meV_per_magnetic_atom": 0}, {"order": "no moments", "energy_meV_per_magnetic_atom": 5.7}]}, "structure": {"cell": {"a": 4.52, "c": 3.183}, "sites": [["Sc", "1a", 0, 0, 0], ["Ag", "1d", "1/3", "2/3", 0.5], ["Al", "1f", "2/3", "1/3", 0.5]], "relaxed_in": "r²SCAN", "starting_structure": "a calculated one from the Alexandria database"}, "ground_state": {"method": "r²SCAN", "program": "dft", "energy_above_hull_meV_per_atom": 23}, "notes_on_the_results": {"notes": ["By their coarse meshes of k-points, the list's energies can be several meV off.", "Learned potentials relaxed some other structures of this formula and put them higher, and DFT didn't calculate them, so one may still be lower.", "DFT often gives a metal weak moments that the real one lacks, so this one's may not be real.", "This is the lowest state found from five collinear starts. The list's distances and energies, per Sc, are from rougher runs with fewer k-points, on the structure relaxed from parallel spins. With the two compared states relaxed and with the full k-points, the best other state lies 4.6 meV per Sc higher."]}}